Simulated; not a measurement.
{"formula": "CrRh2Au", "space_group": "P4/mmm", "property": "optical response and colour of a metal", "method": {"name": "r²SCAN", "program": "dft", "known_error": "In our tests on 21 metals, its reflectance near 633 nm missed the measured one by 4 percentage points in the median, but by 19 to 28 in copper, TiN and AuAl₂, and in an earlier test by 38 in VN."}, "notes": ["The spectrum is that of independent particles, without local fields or spin–orbit coupling. The free electrons' damping isn't calculated, but taken as 0.1 eV. The transitions between bands are smeared by 0.1 eV, and their lifetimes, which would smooth peaks and dips, are left out.", "A reflectance is a flat surface's at normal incidence, and the colour is that of its mirror reflection in daylight. They and ε are means over polarisations. The film is free-standing and has that mean ε, and the sunlight is AM1.5G. The sphere is far smaller than the wavelength, and a value for a range is a mean over photon energy. The dip is the lowest clear local minimum from 390 to 750 nm, and its place is only rough.", "r²SCAN puts the filled d bands of Au too high, so any transitions from them begin too low, in a true metal by some tenths of an eV. These are the figures of the magnetic order that is given, and can change much with that order. The plasma energy and colour can be far off if the moments are false.", "The lowest plasmon is taken as the first energy at which ε₁ rises through zero with an ε₂ under 2, or under 5 if that zero is sharp. The strongest peak of energy loss can lie far higher. Over 8 eV ε₁ often grazes zero, so the plasmon can be many eV wide, and another zero could have counted. Its energy hasn't been tested against measurement.", "The remaining notes are on the crystal's structure and ground state.", "r²SCAN puts the magnetic metals Cr, Fe and Co too low in energy beside many of their compounds, so one that has been made can seem unstable, most of all where that element is among its competing phases.", "r²SCAN can give a metal moments that are too large, or that the real one lacks, and can choose the wrong order."], "values": {"unscreened_plasma_energy_of_free_electrons_eV": 5.19, "least_unscreened_plasma_energy_over_polarisations_eV": 3.4, "polarisation_of_plasmon_and_onset": "across c", "lowest_plasmon_eV": 10.26, "interband_onset_eV": null, "reflectance_percent": {"450 nm": 63, "550 nm": 73, "633 nm": 72, "650 nm": 73}, "permittivity_at_633_nm": {"ε1": -17, "ε2": 34}, "dip_in_reflectance": {"wavelength_nm": 410, "reflectance_percent": 62}, "interband_ε2": {"0.5 eV": 106, "0.75 eV": 79, "1 eV": 59, "1.25 eV": 55, "1.5 eV": 47, "2 eV": 33, "3 eV": 17, "5 eV": 5.3}, "plasmonic_quality_−ε1/ε2_at_633_nm": 0.49, "colour_CIELAB": {"L*": 88, "a*": -1, "b*": 7, "C*": 7}, "sunlight_absorbed_by_an_opaque_piece_percent": 28, "daylight_through_a_10_nm_film_percent": 14, "width_of_hyperbolic_range_eV": 0.0, "absorption_of_a_small_sphere_in_water_um2_per_um3": {"400 to 700 nm": 11, "700 to 1350 nm": 2.5}, "mean_interband_ε2_from_800_to_2500_nm": 66}, "structure": {"cell": {"a": 2.729, "c": 7.79}, "sites": [["Cr", "1a", 0, 0, 0], ["Rh", "2h", 0.5, 0.5, 0.2247], ["Au", "1b", 0, 0, 0.5]], "relaxed_in": "r²SCAN", "starting_structure": "a calculated one from the Alexandria database"}, "ground_state": {"method": "r²SCAN", "program": "dft", "energy_above_hull_meV_per_atom": 82, "magnetic_order": "antiferromagnetic"}, "notes_on_the_results": {"notes": ["The free electrons' plasma energy is 5.19 eV (5.9 across c and 3.4 along c). The plasmon is given for light polarised across c, where the crystal conducts best. With the transitions between bands, the lowest plasmon lies at 10.26 eV, where that polarisation's ε₁ rises through zero and ε₂, with the free electrons' part, is 1.8.", "For light polarised across c, the ε₂ of the transitions between bands is already over 1 at 0.3 eV, the lowest energy that is looked at, so no onset is given. A clear window, in which it stays under 1 just above the plasmon, is looked for only where the plasmon lies under 5 eV.", "At 633 nm, depending on the polarisation, it reflects 73% across c and 70% along c, a contrast of 3 points.", "The absorption of a small sphere of it in water has no strong, clear peak between 0.5 and 5 eV, but rises to 100 μm² per μm³ by 5 eV. The sphere's plasmon needs ε₁ near −3.5 and a small ε₂.", "From 0.82 eV to 1.61 eV, ε₁ is negative for one polarisation and positive for another. But to count as hyperbolic it has to be larger in size than ε₂ in both, and no such range is 0.05 eV wide. Within that stretch it comes nearest at 0.96 eV, where ε is −37 + 67i across c and 18 + 52i along c."]}, "run_times": {"this_property": ["r²SCAN single point with independent-particle optics (8 atoms, 2,304 k-points, 1,152-point k-mesh for the optics, 136 bands, k·p interpolation between the k-points, spin-polarised): 60 s on 16 vCPUs (AMD EPYC)."]}}